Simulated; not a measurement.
{"material": "amorphous SiO₂/largely crystalline HfO₂ with an oxide layer of Th", "family": "dipole layers between amorphous silica and largely crystalline hafnia", "design": {"dopant": "Th", "codopant": null, "share": 50}, "added_cations_1e14_per_cm2": {"Th": 7.26}, "method": "Learned potentials made this structure. NEP89 quenched the two films, and PET-MAD relaxed them, and then, with every mass set to 25 u, melted the middle of the stack at 5000 K, held it at 3200 K for 4.5 ps, cooled it to 1400 K in 9 ps and then to 100 K, and relaxed it. r²SCAN at 500 eV (PAW, Γ point, dipole correction) then relaxed it for up to 12 steps, towards 0.12 eV/Å. Atoms tagged 0 stayed where the potentials put them, and those tagged 2 moved as one body. The undoped stacks' and crystalline oxides' values were calculated beforehand in the DFT code, with the same PAW files. A threshold shift is the vacuum step of a blank, which is the same stack with a layer of HfO₂, less this stack's.", "check_against_measurements": "This method missed its check: for six elements, differences between mean shifts were 0.32 V off, where 0.25 was allowed and predicting no change gives 0.44. That supports a large change's direction, and not its size. The other quantities are unchecked. No measured shift was compared for Th.", "limits": "There is no silicon channel, gate metal or fixed charge, and the layer was put at the interface by hand. The potentials have no explicit long-range electrostatics. PET-MAD's energies favour large dipoles more than r²SCAN's do, so it probably exaggerates differences between layers. The slab's free faces can set its gap. The melt's height is fixed by an assumed volume for each oxide, which the added thickness mostly repeats.", "note": "This is one small glass. Its step scatters from glass to glass by 0.6 to 1.2 V, depending on the layer, so only the mean of many is a prediction. A state's shares are as the DFT code divides it among the atoms, and another division would give other shares.", "zero_of_the_shifts": "The blank only adds HfO₂ to HfO₂, which should shift nothing, yet its vacuum step lies 0.26 ± 0.05 V from that of the stack with no layer, for an unknown cause. So the zero of these shifts is unsure by about that much, and those from the blank were mostly more negative than the measured ones.", "threshold_shift_of_all_cells_V": {"mean": -0.469, "standard_error": 0.066, "cells": 127, "mean_from_the_stack_with_no_layer": -0.197}, "r2SCAN": {"vacuum_step_hafnia_less_silica_eV": -0.732, "slab_gap_eV": 3.632, "highest_filled_state_shares": {"O": 0.95, "Si": 0.0, "Hf": 0.05, "Th": 0.0}, "lowest_empty_state_shares": {"O": 0.48, "Si": 0.0, "Hf": 0.35, "Th": 0.17}, "threshold_shift_V": -0.359, "largest_force_left_eV_per_angstrom": 0.093, "dopants": {"Th": {"effective_coordination_number": 5.77, "oxygen_bond_angstrom": 2.35, "share_of_its_oxygens_on_Si": 0.29, "share_of_its_oxygens_on_Hf": 0.77}}, "Si_O_Si_bridges": 41, "oxygens_on_one_Si": 15, "O_O_bonds": 0}, "structure_from_the_learned_potentials": {"cell_angstrom": [10.5, 10.5, 30.0], "elements": "O O O Si O O Si Si O O O O O O Si O O Si Si O O O Si O O Si Si Si Si O O O Si Si O O O O O O O O O Si O Si O O O O O O Si Si Si O Si O Si O Si O O Si O Si Si O O O O O O O Hf Hf O O O Hf O O O Hf O Hf Hf O O O O Hf O Hf O O Hf O Hf O Hf O O Hf O Hf O O O O O O Hf O O O O Hf Hf Hf O O O O O Hf O Hf O O O Hf Hf Hf O O Hf O Hf O O O O O O Th O Th Th O O O O O O Th O O O O Th O O Th Th O Th O", "tags": "010101000100110001111001111100000010100001110011001100111000000011110011212111122111122221111111211112222122122221112211222111121211211221221121111111111111111111111111", "positions_angstrom": [[1.491, 1.993, 8.857], [2.916, 3.718, 10.574], [9.067, 2.102, 5.351], [4.805, 9.494, 13.554], [9.126, 8.83, 7.509], [5.584, 8.39, 9.933], [10.117, 4.784, 8.233], [3.852, 3.66, 6.52], [1.049, 8.034, 7.576], [5.527, 8.058, 13.19], [8.272, 7.332, 5.509], [5.706, 0.946, 8.078], [7.028, 2.412, 9.461], [0.304, 10.133, 9.004], [5.2, 6.271, 7.135], [8.322, 10.027, 5.314], [3.523, 3.583, 8.08], [0.721, 0.92, 9.849], [3.761, 3.432, 11.959], [4.273, 6.367, 11.667], [1.42, 6.169, 11.173], [2.605, 4.09, 5.608], [10.39, 8.672, 8.512], [1.657, 0.364, 11.11], [9.328, 6.691, 11.903], [6.804, 3.254, 10.824], [8.587, 0.998, 11.264], [10.383, 6.342, 10.699], [1.323, 4.971, 5.982], [8.034, 4.657, 5.705], [4.728, 7.453, 6.129], [4.507, 6.543, 8.582], [7.152, 0.854, 8.829], [3.943, 8.838, 6.425], [2.928, 8.028, 10.224], [4.949, 4.838, 6.43], [10.064, 4.997, 9.827], [9.481, 3.463, 7.529], [6.614, 1.457, 5.632], [8.233, 0.871, 7.61], [0.058, 4.29, 5.243], [7.692, 0.078, 10.152], [8.537, 8.358, 14.284], [4.184, 8.023, 9.217], [1.112, 4.947, 7.611], [1.286, 8.006, 5.963], [9.885, 1.595, 10.461], [3.734, 1.373, 9.992], [4.82, 10.1, 5.998], [6.773, 6.34, 7.396], [7.089, 4.825, 10.557], [10.163, 7.724, 9.808], [9.26, 3.594, 5.912], [5.319, 1.043, 6.488], [2.94, 2.684, 9.309], [2.316, 7.886, 12.793], [3.229, 0.754, 11.454], [9.29, 6.03, 7.594], [9.034, 8.709, 5.884], [0.013, 8.662, 5.235], [8.076, 6.075, 6.512], [2.578, 8.879, 5.575], [1.52, 6.485, 5.486], [8.101, 0.973, 5.988], [9.069, 10.483, 12.395], [9.254, 8.683, 18.694], [2.773, 7.04, 11.491], [5.094, 2.128, 19.036], [3.565, 8.89, 8.004], [4.25, 2.17, 6.092], [4.108, 10.106, 12.164], [7.737, 2.296, 11.872], [6.865, 5.43, 24.059], [2.436, 4.069, 20.864], [4.153, 5.667, 24.158], [2.2, 9.048, 20.035], [6.3, 0.057, 20.665], [3.653, 6.243, 15.25], [6.995, 3.092, 16.94], [4.27, 1.764, 24.198], [8.177, 0.315, 24.2], [1.029, 9.483, 14.887], [8.277, 4.719, 18.678], [0.536, 6.336, 17.728], [2.882, 2.797, 17.829], [6.934, 7.357, 23.372], [1.371, 3.623, 22.589], [5.231, 7.38, 24.591], [10.451, 3.547, 24.178], [8.948, 7.153, 19.377], [8.28, 1.877, 18.935], [4.122, 1.075, 17.707], [1.028, 0.06, 20.658], [0.939, 9.8, 16.904], [8.335, 1.438, 21.822], [0.168, 2.528, 19.249], [9.527, 9.137, 23.994], [7.178, 4.113, 20.84], [1.646, 3.796, 19.04], [0.371, 6.908, 14.346], [9.637, 1.124, 20.318], [7.993, 8.115, 24.765], [8.28, 6.24, 22.227], [9.143, 5.166, 23.752], [5.66, 2.013, 22.765], [6.769, 3.145, 18.936], [2.684, 2.173, 23.116], [4.863, 5.454, 22.344], [3.768, 9.153, 14.761], [2.299, 5.079, 23.595], [2.948, 0.056, 24.358], [8.452, 9.07, 22.283], [6.355, 3.935, 22.61], [2.812, 5.536, 18.368], [3.155, 9.595, 21.918], [4.657, 2.047, 16.037], [10.226, 6.826, 24.238], [4.142, 8.993, 23.828], [5.982, 9.148, 19.45], [7.287, 6.394, 17.963], [4.6, 3.714, 24.673], [5.461, 0.074, 24.318], [7.988, 3.354, 23.657], [0.406, 1.161, 16.697], [2.147, 7.178, 20.993], [4.902, 5.895, 13.704], [6.825, 6.858, 16.057], [9.354, 1.858, 23.535], [4.061, 8.385, 19.54], [0.175, 0.409, 24.145], [0.517, 8.433, 18.846], [9.037, 5.486, 20.44], [6.797, 0.174, 22.692], [2.318, 7.737, 14.876], [2.541, 10.263, 18.185], [2.846, 7.407, 24.054], [1.656, 0.277, 22.625], [5.521, 10.077, 17.672], [1.263, 6.884, 22.846], [5.768, 8.828, 22.425], [0.281, 1.978, 22.017], [10.452, 5.14, 22.088], [0.805, 8.853, 22.961], [9.247, 6.401, 16.855], [7.523, 8.524, 18.129], [4.138, 6.135, 20.086], [0.348, 5.412, 19.537], [8.708, 5.989, 14.635], [10.344, 8.794, 13.098], [3.572, 4.465, 13.15], [0.704, 4.425, 17.126], [1.711, 7.695, 16.765], [5.594, 4.399, 14.903], [6.229, 7.034, 19.706], [8.05, 0.916, 15.763], [6.653, 2.35, 14.786], [3.239, 1.987, 12.507], [9.014, 9.89, 19.69], [5.576, 5.017, 18.271], [6.853, 5.868, 13.076], [4.126, 4.329, 16.649], [9.518, 9.209, 17.104], [5.359, 3.216, 11.606], [9.458, 2.719, 16.993], [6.727, 6.931, 11.167], [5.932, 0.013, 14.187], [7.26, 9.348, 15.895], [8.662, 3.766, 14.957]]}, "structure_after_r2SCAN": {"cell_angstrom": [10.5, 10.5, 30.0], "elements": "O O O Si O O Si Si O O O O O O Si O O Si Si O O O Si O O Si Si Si Si O O O Si Si O O O O O O O O O Si O Si O O O O O O Si Si Si O Si O Si O Si O O Si O Si Si O O O O O O O Hf Hf O O O Hf O O O Hf O Hf Hf O O O O Hf O Hf O O Hf O Hf O Hf O O Hf O Hf O O O O O O Hf O O O O Hf Hf Hf O O O O O Hf O Hf O O O Hf Hf Hf O O Hf O Hf O O O O O O Th O Th Th O O O O O O Th O O O O Th O O Th Th O Th O", "tags": "010101000100110001111001111100000010100001110011001100111000000011110011212111122111122221111111211112222122122221112211222111121211211221221121111111111111111111111111", "positions_angstrom": [[1.491, 1.993, 8.857], [2.894, 3.702, 10.566], [9.067, 2.102, 5.351], [4.729, 9.446, 13.463], [9.126, 8.83, 7.509], [5.54, 8.426, 9.924], [10.117, 4.784, 8.233], [3.852, 3.66, 6.52], [1.049, 8.034, 7.576], [5.486, 8.033, 13.092], [8.272, 7.332, 5.509], [5.706, 0.946, 8.078], [7.008, 2.416, 9.435], [0.276, 10.14, 9.0], [5.2, 6.271, 7.135], [8.322, 10.027, 5.314], [3.523, 3.583, 8.08], [0.693, 0.938, 9.832], [3.731, 3.413, 11.948], [4.21, 6.319, 11.628], [1.369, 6.13, 11.154], [2.605, 4.09, 5.608], [10.39, 8.672, 8.512], [1.621, 0.383, 11.083], [9.259, 6.675, 11.852], [6.77, 3.264, 10.791], [8.578, 1.034, 11.242], [10.341, 6.327, 10.683], [1.323, 4.971, 5.982], [8.034, 4.657, 5.705], [4.728, 7.453, 6.129], [4.507, 6.543, 8.582], [7.152, 0.854, 8.829], [3.943, 8.838, 6.425], [2.868, 7.984, 10.191], [4.949, 4.838, 6.43], [10.029, 4.976, 9.822], [9.481, 3.463, 7.529], [6.614, 1.457, 5.632], [8.233, 0.871, 7.61], [0.058, 4.29, 5.243], [7.692, 0.088, 10.148], [8.442, 8.301, 14.174], [4.153, 8.016, 9.222], [1.112, 4.947, 7.611], [1.286, 8.006, 5.963], [9.86, 1.637, 10.422], [3.73, 1.365, 9.964], [4.82, 10.1, 5.998], [6.773, 6.34, 7.396], [7.05, 4.82, 10.497], [10.157, 7.716, 9.794], [9.26, 3.594, 5.912], [5.319, 1.043, 6.488], [2.936, 2.677, 9.301], [2.271, 7.849, 12.763], [3.199, 0.738, 11.408], [9.29, 6.03, 7.594], [9.034, 8.709, 5.884], [0.013, 8.662, 5.235], [8.076, 6.075, 6.512], [2.578, 8.879, 5.575], [1.52, 6.485, 5.486], [8.101, 0.973, 5.988], [9.067, 10.532, 12.368], [9.067, 8.674, 18.57], [2.724, 7.004, 11.468], [4.869, 2.18, 18.825], [3.565, 8.89, 8.004], [4.25, 2.17, 6.092], [4.028, 10.042, 12.08], [7.708, 2.316, 11.838], [6.671, 5.471, 23.914], [2.25, 4.046, 20.713], [3.959, 5.708, 24.014], [2.017, 9.071, 19.914], [6.083, 0.12, 20.512], [3.55, 6.217, 15.192], [6.8, 3.098, 16.828], [4.075, 1.805, 24.053], [7.983, 0.356, 24.056], [0.988, 9.472, 14.818], [8.064, 4.728, 18.554], [0.359, 6.299, 17.616], [2.647, 2.735, 17.649], [6.74, 7.398, 23.228], [1.177, 3.664, 22.445], [5.037, 7.421, 24.447], [10.257, 3.588, 24.033], [8.775, 7.156, 19.261], [8.09, 1.894, 18.813], [3.936, 1.041, 17.54], [0.831, 0.079, 20.521], [0.758, 9.775, 16.828], [8.142, 1.47, 21.684], [-0.014, 2.498, 19.098], [9.333, 9.178, 23.849], [6.977, 4.123, 20.704], [1.458, 3.76, 18.9], [0.298, 6.887, 14.298], [9.446, 1.129, 20.185], [7.799, 8.156, 24.62], [8.086, 6.281, 22.083], [8.949, 5.208, 23.608], [5.466, 2.055, 22.62], [6.58, 3.145, 18.809], [2.489, 2.215, 22.972], [4.669, 5.495, 22.199], [3.731, 9.095, 14.693], [2.105, 5.121, 23.451], [2.754, 0.097, 24.213], [8.258, 9.112, 22.139], [6.161, 3.977, 22.466], [2.629, 5.478, 18.232], [2.958, 9.626, 21.773], [4.483, 2.003, 15.874], [10.032, 6.868, 24.094], [3.948, 9.035, 23.683], [5.802, 9.163, 19.342], [7.074, 6.389, 17.85], [4.406, 3.755, 24.528], [5.267, 0.116, 24.174], [7.794, 3.395, 23.512], [0.222, 1.108, 16.561], [1.959, 7.188, 20.848], [4.84, 5.891, 13.679], [6.65, 6.888, 15.93], [9.16, 1.9, 23.39], [3.889, 8.395, 19.421], [-0.019, 0.45, 24.001], [0.322, 8.45, 18.736], [8.832, 5.492, 20.313], [6.603, 0.215, 22.548], [2.235, 7.708, 14.855], [2.366, 10.245, 18.076], [2.652, 7.448, 23.909], [1.462, 0.319, 22.48], [5.354, 10.077, 17.552], [1.069, 6.926, 22.702], [5.574, 8.869, 22.28], [0.086, 2.023, 21.868], [10.257, 5.176, 21.946], [0.611, 8.894, 22.816], [9.061, 6.357, 16.747], [7.337, 8.512, 18.013], [3.955, 6.15, 19.949], [0.138, 5.365, 19.396], [8.616, 5.956, 14.554], [10.28, 8.779, 13.074], [3.507, 4.439, 13.134], [0.514, 4.406, 16.98], [1.571, 7.668, 16.71], [5.483, 4.385, 14.844], [6.055, 7.044, 19.613], [7.867, 0.922, 15.682], [6.511, 2.343, 14.662], [3.242, 1.952, 12.481], [8.819, 9.91, 19.527], [5.375, 5.046, 18.162], [6.786, 5.812, 13.034], [3.949, 4.251, 16.544], [9.333, 9.151, 16.966], [5.339, 3.222, 11.606], [9.275, 2.688, 16.865], [6.679, 6.928, 11.159], [5.851, -0.01, 14.046], [7.106, 9.322, 15.795], [8.524, 3.712, 14.849]]}, "run_times": ["melt and quench of 2 cells with the learned potential PET-MAD, 64 runs (168 atoms): 2,776 to 5,001 s each on 4 vCPUs (AMD EPYC, Intel Xeon).", "r²SCAN relaxation, 127 runs (168 atoms): 162 to 802 s each on 16 vCPUs (AMD EPYC, Intel Xeon).", "HSE06 single point, 4 runs (168 atoms): 509 to 933 s each on 16 vCPUs (AMD EPYC, Intel Xeon)."]}